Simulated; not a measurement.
{"formula": "Sc6PdC4", "space_group": "Cmcm", "property": "electric field gradients and quadrupole couplings", "method": {"name": "r²SCAN", "program": "our DFT code", "known_error": "In our tests on 74 crystals, 83 quadrupole couplings of various elements lay typically 10% from the measured ones, and within 25% four times in five, though small ones can be far off."}, "notes": ["The gradients are for atoms at rest. Vzz is the tensor's principal value of largest size. A coupling is the size of eQVzz/h, for the isotope's tabulated quadrupole moment Q (Stone, IAEA, INDC(NDS)-0833, 2021). A site's number counts its element's sites in the structure's order.", "The gradient at Pd is what is left of large parts that cancel. In our repeats of gradients over 0.3 × 10²¹ V/m² that passed our other checks, our DFT code's and VASP's sizes differed by over a quarter at 3 of 36 sites of Pd and 12 of 55 of Pt."], "caution": "Some of these results are doubtful; see the notes after them.", "structure": {"cell": {"a": 3.392, "b": 11.183, "c": 17.434}, "sites": [["Sc", "4a", 0, 0, 0], ["Sc", "4c", 0, 0.175, 0.25], ["Sc", "8f", 0, 0.2711, 0.5765], ["Sc", "8f", 0, 0.4681, 0.1461], ["Pd", "4c", 0, 0.8647, 0.25], ["C", "8f", 0, 0.0952, 0.1341], ["C", "8f", 0, 0.3635, 0.0409]], "relaxed_in": "r²SCAN", "starting_structure": "a calculated one from the Alexandria database"}, "values": {"sites": {"Sc1": {"Vzz_1e21_V_per_m2": 3.86, "asymmetry": 0.24, "Vzz_axis": "towards a neighbouring C", "isotope": "45Sc", "quadrupole_coupling_size_MHz": 20.5, "highest_NQR_line_MHz": 4.37}, "Sc2": {"Vzz_1e21_V_per_m2": -8.35, "asymmetry": 0.73, "Vzz_axis": "along c", "isotope": "45Sc", "quadrupole_coupling_size_MHz": 44.4, "highest_NQR_line_MHz": 8.97}, "Sc3": {"Vzz_1e21_V_per_m2": 3.73, "asymmetry": 0.13, "Vzz_axis": "towards a neighbouring C", "isotope": "45Sc", "quadrupole_coupling_size_MHz": 19.9, "highest_NQR_line_MHz": 4.25}, "Sc4": {"Vzz_1e21_V_per_m2": 3.81, "asymmetry": 0.28, "Vzz_axis": "at 64° to its shortest bond (to C)", "isotope": "45Sc", "quadrupole_coupling_size_MHz": 20.3, "highest_NQR_line_MHz": 4.31}, "Pd": {"Vzz_1e21_V_per_m2": 5.65, "asymmetry": 0.21, "isotope": "105Pd", "quadrupole_coupling_size_MHz": 90.2, "highest_NQR_line_MHz": 26.8}, "C1": {"Vzz_1e21_V_per_m2": 1.28, "asymmetry": 0.02}, "C2": {"Vzz_1e21_V_per_m2": -1.0, "asymmetry": 0.14}}}, "ground_state": {"method": "r²SCAN", "program": "our DFT code", "energy_above_hull_meV_per_atom": 61, "magnetic_order": "none"}, "notes_on_the_results": {"notes": ["At Pd, C1 and C2, a coarser mesh of k-points may change the gradient by up to a quarter, or by 0.04 × 10²¹ V/m² where it is small."]}, "run_times": {"this_property": ["Our DFT code, r²SCAN single point with electric field gradients, 2 runs (22 atoms): 14 s (300 k-points) and 45 s (588 k-points) on 16 vCPUs."]}}